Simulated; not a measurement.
{"formula": "NdOI", "space_group": "P4/nmm", "property": "effective masses", "method": {"name": "r²SCAN+rVV10 without spin–orbit coupling or phonons, as the bare bands' conductivity masses, averaged over each edge's carriers at 300 K", "program": "Our DFT code and BoltzTraP2 26.3.1", "known_error": "We have no test with 4f electrons in the core, and in our tests against HSE06 with spin–orbit coupling, r²SCAN's mean masses were 8% off for the electrons of 12 semiconductors and 13% off for the holes of nine, which were mostly too light."}, "notes": ["A carrier's mass is the harmonic mean over directions.", "The distance to the next band is the least at one k-point, among the states within 0.1 eV of the edge.", "Spin–orbit coupling on its heavy atoms can change the masses markedly.", "Real 4f levels, which are left out, can lie within the gap, and then take the place of a band edge.", "Coordinates of k are in the reciprocal axes of the conventional cell.", "The remaining notes are on the crystal's structure and ground state.", "Nd is calculated as trivalent, with its 4f electrons held in the core, so their moment and levels are left out. Its PAW file is pslibrary's, regenerated with an added f projector that was set by agreement with VASP.", "The gap in r²SCAN+rVV10 is usually too narrow, but the 4f levels that are left out, above all Pr's and Tb's, can really lie inside a wide gap, and make the real one narrower still.", "With spin–orbit coupling a gap in r²SCAN+rVV10 is usually too narrow, so it needn't be nearer the real one than the gap without.", "The ground state's values with spin–orbit coupling are our DFT code's without it, plus the changes that VASP finds in r²SCAN, since our DFT code can't add it with our PAW files that hold 4f electrons in the core."], "caution": "The crystal's structure or ground state is in some doubt; see the notes after the results.", "structure": {"origin_choice": 2, "cell": {"a": 4.068, "c": 9.208}, "sites": [["Nd", "2c", 0.25, 0.25, 0.1264], ["O", "2a", 0.75, 0.25, 0], ["I", "2c", 0.25, 0.25, 0.6698]], "relaxed_in": "r²SCAN+rVV10", "starting_structure": "a calculated one from the Materials Project"}, "values": {"electron_mass_mₑ": 1.2, "electron_masses_by_direction_mₑ": {"in the ab plane": 1.3, "along c": 1.1}, "electron_density_of_states_mass_mₑ": 4.4, "effective_density_of_conduction_states_at_300_K_per_cm3": 2.3e+20, "conduction_bottom_at": "near k = (0.38, 0.38, 0)", "distance_to_the_next_conduction_band_eV": 0.0, "hole_mass_mₑ": 0.92, "hole_masses_by_direction_mₑ": {"in the ab plane": 0.76, "along c": 1.6}, "hole_density_of_states_mass_mₑ": 4.1, "effective_density_of_valence_states_at_300_K_per_cm3": 2.1e+20, "valence_top_at": "near k = (0.12, 0, 0)", "distance_to_the_next_valence_band_eV": 0.0}, "ground_state": {"method": "r²SCAN+rVV10", "program": "our DFT code", "energy_above_hull_meV_per_atom": 0, "magnetic_order_without_4f_moments": "none"}, "notes_on_the_results": {"notes": ["The remaining notes are on the crystal's structure and ground state.", "The ground state's band edges weren't searched for again with spin–orbit coupling, so its gap with that may be too wide."]}, "run_times": {"this_property": ["Our DFT code, r²SCAN+rVV10 single point with band energies, 2 runs (6 atoms, 64 k-points): 7 s (bands at 2 k-points) and 10 s (bands at 50 k-points) on 4 vCPUs (Intel Xeon).", "Our DFT code, r²SCAN+rVV10 single point with band energies, 5 runs (6 atoms, 64 k-points): from 7 s (bands at 253 k-points) to 10 s (bands at 320 k-points) on 16 vCPUs (Intel Xeon), summing to 41 s.", "BoltzTraP2, band interpolation and Boltzmann transport (6 atoms, 6 bands, 785 irreducible k-points): 20 s on 4 vCPUs (AMD EPYC).", "Together these used 13 vCPU-minutes."]}}